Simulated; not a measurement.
{"formula": "Ag3BiTe3", "space_group": "R-3", "property": "large polarons", "method": {"name": "r²SCAN+rVV10, by Fröhlich's model and Feynman's solution of it, from the band masses, the Born charges and the vibrations at Γ, with the response to a field in r²SCAN", "program": "dft", "known_error": "In our tests on six simple semiconductors and halides, the electrons' coupling lay within 20% of the value that follows from measurements in five (listed by Devreese, arXiv:cond-mat/0004497) and was half of it in CuCl (whose measured phonon we took from memory), and holes, edges of d or f bands and compounds of Pb, Bi or Po weren't tested."}, "notes": ["Spin–orbit coupling is left out. Where an edge is made of the levels of Bi or Te, other than s levels, it can change that carrier's mass severalfold, and the other values change with the mass.", "Masses are in electron masses, at the polar phonons' energy from each band edge, and α is the Fröhlich coupling. The model leaves out short-range forces, which can trap a carrier whatever its α.", "Here k is in the reciprocal vectors of the cell that is given.", "The remaining notes are on the crystal's structure and ground state.", "The ground state's two gaps alone don't show whether spin–orbit coupling has inverted the bands.", "r²SCAN+rVV10 puts Cu's and Ag's filled d levels too high, so such a compound's gap is typically 0.6 to 1.1 eV too narrow, and can close.", "With spin–orbit coupling a gap in r²SCAN+rVV10 is usually too narrow, unless the bands are inverted, so it needn't be nearer the real one than the gap without."], "caution": "Some of these results are doubtful; see the notes after them.", "values": {"electron_frohlich_coupling": null, "electron_polaron_binding_meV": null, "electron_polaron_mass_m_e": null, "hole_frohlich_coupling": 0.757, "hole_polaron_binding_meV": 9.6, "hole_polaron_mass_m_e": 0.52, "mean_longitudinal_polar_phonon_meV": 13}, "structure": {"cell": {"a": 7.717, "c": 22.679}, "sites": [["Ag", "18f", 0.0085, 0.3693, 0.3658], ["Bi", "6c", 0, 0, 0.1681], ["Te", "18f", 0.0005, 0.685, 0.4256]], "relaxed_in": "r²SCAN+rVV10", "starting_structure": "a calculated one from the Alexandria database"}, "ground_state": {"method": "r²SCAN+rVV10", "program": "dft", "energy_above_hull_meV_per_atom": 35, "magnetic_order": "none"}, "notes_on_the_results": {"notes": ["ε∞ is 20.07 and ε₀ is 66.2, and 1/ε∞ − 1/ε₀, as a mean over directions, is 0.0334. The longitudinal polar modes that screen most lie between 6 and 17 meV.", "Electrons, at a point near k = (0.19, 0.16, 0.17): the conductivity mass is 0.18, and α uses ⟨√m⟩² = 0.19. Summed over the polar modes, α is 0.49, and with a mean phonon of 13 meV the length √(ħ/2mω) is 39.7 Å. The polaron is bound by 6.2 meV, and its mass is 0.20. None of these numbers for the electrons counts as a value, since in r²SCAN+rVV10 another valley at a point near k = (0.05, 0.48, 0.63), or a flat stretch of the band, lies within 0.05 eV of their edge, and the model leaves that out.", "Holes, at a point near k = (0.01, 0.19, 0.61): the conductivity mass is 0.46, and α uses ⟨√m⟩² = 0.46. Summed over the polar modes, α is 0.76, and with a mean phonon of 13 meV the length √(ħ/2mω) is 25.7 Å. The polaron is bound by 9.6 meV, and its mass is 0.52. At 0.14 Å⁻¹ from this edge the band is still within 0.05 eV of it, where even the heaviest fitted mass would put it 0.15 eV away. So the band is flatter along that way than the model takes it to be, or has another valley there, and these carriers' values are rough. Another valley at a point near k = (0.01, 0.45, 0.91), 0.06 eV further from the gap, is left out.", "With so narrow a calculated gap, ε∞ and a light band's mass can be far off, and the polarons' values with them.", "Spin–orbit coupling may invert the bands, and these values, which leave it out, could then be far off."]}, "run_times": {"this_property": ["r²SCAN+rVV10 finite-difference Γ-point phonons with their ground state, 2 runs (14 atoms): 3.4 min (4×4×4 k-mesh) and 14 min (245 k-points) on 16 vCPUs (Intel Xeon).", "r²SCAN DFPT permittivity and Born charges with their ground state (14 atoms, 4×4×4 k-mesh, 7×7×7 k-mesh for the density and further k-points of its own for the field's response): 4.1 min on 16 vCPUs (AMD EPYC).", "r²SCAN+rVV10 single point with band energies, 2 runs (14 atoms, 25 k-points, bands at 393 k-points): 72 to 73 s each on 16 vCPUs (Intel Xeon).", "r²SCAN+rVV10 single point with band energies, 6 runs (14 atoms, 25 k-points): from 12 s (bands at 1 k-point) to 30 s (bands at 21 k-points) on 4 vCPUs (Intel Xeon), summing to 2.0 min.", "Together these used 6.4 vCPU-hours."]}}